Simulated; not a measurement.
{"formula": "AcHS", "space_group": "P6_3/mmc", "property": "refractive index and optical absorption", "method": {"name": "r²SCAN by independent particles, moved to HSE06's gap, without excitons, local fields, phonons or spin–orbit coupling", "program": "dft", "known_error": "In our tests on 54 crystals with direct gaps over 1.2 eV, it missed the refractive index measured below the gap by 3% on average, while Abbe numbers were about a quarter too high, and absorption near the edge was often only half the measured."}, "notes": ["The onsets share the error of HSE06's gap. In our tests on 150 semiconductors to which it gave 1 to 4 eV, HSE06 missed the measured gap by 0.3 eV on average, and was up to about 1 eV too narrow in ionic ones.", "The remaining notes are on the crystal's structure and ground state.", "The gap in r²SCAN is typically 20 to 30% too narrow, by our tests."], "values": {"refractive_index_at_long_wavelengths": 2.39, "electronic_permittivity": 5.71, "refractive_index_at_589_nm": 2.49, "refractive_index_at_589_nm_by_polarisation": {"across c": 2.51, "along c": 2.46}, "birefringence_at_long_wavelengths": 0.051, "birefringence_at_589_nm": 0.053, "abbe_number": 19, "onset_of_direct_absorption_at_1_per_μm_eV": 3.99, "onset_above_band_gap_eV": 0.59, "onset_of_direct_absorption_at_10_per_μm_eV": 4.35, "direct_absorption_at_589_nm_per_μm": 0, "efficiency_of_an_ideal_solar_cell_0.5_μm_thick_by_direct_absorption_percent": 0.2}, "structure": {"cell": {"a": 4.233, "c": 7.865}, "sites": [["Ac", "2c", "1/3", "2/3", 0.25], ["H", "2d", "1/3", "2/3", 0.75], ["S", "2a", 0, 0, 0]], "relaxed_in": "r²SCAN", "starting_structure": "a calculated one from the Alexandria database"}, "ground_state": {"method": "r²SCAN", "program": "dft", "energy_above_hull_meV_per_atom": 0, "magnetic_order": "none"}, "notes_on_the_results": {"notes": ["Every transition is moved up by 0.43 eV, which makes the least direct gap 3.56 eV, as in HSE06. The band gap in HSE06 is 3.40 eV, and without phonons nothing is absorbed between the two.", "The transition across r²SCAN's least direct gap, at Γ, is forbidden or nearly so: its Kane energy 2|p|²/m is under 0.01 eV. The first transition at that point whose mean Kane energy is 1 eV or more lies 0.84 eV higher.", "Direct absorption that is under 1 per μm, but can still matter in a thick piece, begins at the least direct gap of 3.56 eV.", "Some polarisation reaches 1 per μm at 3.74 eV, and at 4.17 eV all of them do, a spread of 0.42 eV. By axis, it is first reached at 4.17 eV across c and 3.74 eV along c.", "Up to 11 eV, the mean ε₂, smoothed by 0.1 eV, has peaks of 11 at 5.6 eV, 12 at 6.4 eV and 13 at 7.1 eV.", "Spin–orbit coupling, which is left out, narrows the band gap by 0.10 eV, but hardly changes the least direct one."]}, "run_times": {"this_property": ["HSE06 single point with band energies (6 atoms, 108 k-points, bands at 4 k-points): 13 s on 16 vCPUs (AMD EPYC).", "r²SCAN single point with independent-particle optics, 2 runs (6 atoms, 196 k-points): 6 s (1 k-point for the optics, 36 empty bands) and 1.9 min (49 empty bands, k·p interpolation between the k-points) on 4 vCPUs (AMD EPYC).", "Together these used 11 vCPU-minutes."]}}